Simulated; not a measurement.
{"formula": "Tl2UZr2Se6", "space_group": "C2/m", "property": "Bader charges", "method": {"name": "r²SCAN+rVV10, with Bader's analysis of the density", "program": "our DFT code", "known_error": "In our tests on over 100 crystals, our DFT code's and VASP's mean charges of an element differed by 0.01 e in the median, and by about 0.3 e at most, in perchlorates, where our DFT code's match a calculation with all the electrons."}, "notes": ["A Bader charge is not an oxidation state: in a salt it's usually smaller, and in an alloy it also counts how the atoms share the space.", "Our own script averages the atoms' charges, and gives any maximum of the density on a bond between two like atoms of a non-metal or metalloid to those atoms.", "Electrons between the atoms, as in an electride, count as an atom's unless the density has a maximum there.", "The values leave out spin–orbit coupling.", "The remaining notes are on the crystal's structure and ground state.", "A partly filled 5f shell has several states in r²SCAN, and a calculation can end in one that is up to 0.1 eV per atom above the lowest, with another gap and another ranking of the magnetic orders. In our tests, r²SCAN's volumes for metals with moments on uranium ran from 4% too small to 7% too large.", "DFT can miss strong correlation in the 5f bands of uranium, so the real states at the Fermi level may be quite different.", "r²SCAN+rVV10 can give a metal moments that are too large, or that the real one lacks, and can choose the wrong order."], "caution": "The crystal's structure or ground state is in some doubt; see the notes after the results.", "values": {"mean_charges_e": {"Tl": 0.61, "U": 1.82, "Zr": 1.9, "Se": -1.14}, "mean_basin_volumes_Å3": {"Tl": 30.8, "U": 21.4, "Zr": 14.3, "Se": 32.7}}, "structure": {"cell": {"a": 6.774, "b": 11.781, "c": 8.149, "beta": 105.41}, "sites": [["Tl", "4g", 0, 0.1597, 0], ["U", "2c", 0, 0, 0.5], ["Zr", "4h", 0, 0.3329, 0.5], ["Se", "4i", 0.2884, 0, 0.2943], ["Se", "8j", 0.241, 0.1754, 0.7055]], "relaxed_in": "r²SCAN+rVV10", "starting_structure": "a calculated one from the Alexandria database"}, "ground_state": {"method": "r²SCAN+rVV10", "program": "our DFT code", "energy_above_hull_meV_per_atom": 39, "magnetic_order": "ferromagnetic", "kind_of_order_is_decided_in_this_method": false}, "notes_on_the_results": {"notes": ["The remaining notes are on the crystal's structure and ground state.", "The ground state's moments on uranium are the spins alone, without the orbital moments that spin–orbit coupling brings. The real moments on uranium, and their order, may be quite different, and in many such metals they vanish.", "The magnetic order is undecided, since the lowest states are too close to rank with confidence."]}, "run_times": {"this_property": ["Our DFT code, r²SCAN+rVV10 single point with Bader charges (11 atoms, 360 k-points, spin-polarised): 2.9 min on 16 vCPUs (Intel Xeon)."]}}